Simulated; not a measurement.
{"formula": "RbZnPO4", "space_group": "P2_1", "property": "dielectric response", "method": {"name": "r²SCAN perturbation theory, at 0 K", "program": "dft", "known_error": "In our tests against measurements, in r²SCAN, electronic permittivities of main-group and closed-shell compounds were typically 4% too high (65 crystals), and static ones under 20 were 4% off (85, mostly measured at room temperature)."}, "notes": ["The indices and the reflectance, at normal incidence, hold well below the gap and above the vibrations, and the polarisability is by Clausius and Mossotti's relation. A single permittivity is a mean over directions, and the single index and the reflectance follow from the mean electronic permittivity. The principal indices are listed lowest first, and the birefringence is their spread.", "Tensors have x along a and y in the plane of a and b, and a Born tensor is that of the atom at its site's listed position, with a row for each direction of the field. An element's sites are numbered in the structure's order.", "The listed frequencies are harmonic, at Γ and transverse, with each degenerate set given once. Stability away from Γ wasn't calculated.", "The static permittivity is for a cell that keeps its shape, so it leaves out any part from a piezoelectric strain.", "The remaining notes are on the crystal's structure and ground state.", "The gap in r²SCAN is typically 20 to 30% too narrow, by our tests."], "structure": {"cell": {"a": 8.886, "b": 5.412, "c": 8.906, "beta": 90.34}, "sites": [["Rb", "2a", 0.0028, 0, 0.3124], ["Rb", "2a", 0.4902, 0.462, 0.801], ["Zn", "2a", 0.1706, 0.009, 0.9078], ["Zn", "2a", 0.3252, 0.465, 0.4233], ["P", "2a", 0.1906, 0.5066, 0.0985], ["P", "2a", 0.3063, 0.9729, 0.5785], ["O", "2a", 0.0333, 0.4761, 0.1682], ["O", "2a", 0.203, 0.3605, 0.9501], ["O", "2a", 0.221, 0.2157, 0.5439], ["O", "2a", 0.2239, 0.7606, 0.4961], ["O", "2a", 0.2236, 0.7831, 0.0693], ["O", "2a", 0.3095, 0.406, 0.2096], ["O", "2a", 0.3095, 0.9237, 0.7489], ["O", "2a", 0.4667, 0.998, 0.5192]], "relaxed_in": "r²SCAN", "starting_structure": "a calculated one from the Materials Project"}, "values": {"static_permittivity": 7.24, "electronic_permittivity": 2.53, "ionic_permittivity": 4.71, "refractive_index": 1.59, "principal_refractive_indices": [1.581, 1.591, 1.599], "birefringence": 0.019, "reflectance_below_the_gap": 0.052, "electronic_polarisability_Å3_per_formula_unit": 8.63, "static_permittivity_tensor": [[6.13, 0, 0.17], [0, 9.43, 0], [0.17, 0, 6.15]], "electronic_permittivity_tensor": [[2.5, 0, 0.01], [0, 2.56, 0], [0.01, 0, 2.53]], "born_charges_e": [{"site": "Rb1", "mean": 1.25, "tensor": [[1.28, 0, 0.01], [0, 1.24, -0.01], [0.01, -0.01, 1.22]]}, {"site": "Rb2", "mean": 1.25, "tensor": [[1.33, 0, -0.04], [-0.01, 1.24, -0.03], [-0.01, -0.03, 1.2]]}, {"site": "Zn1", "mean": 2.1, "tensor": [[2.01, -0.03, -0.09], [-0.04, 2.21, -0.19], [-0.19, 0.12, 2.09]]}, {"site": "Zn2", "mean": 2.08, "tensor": [[1.97, 0.04, 0.31], [0.01, 2.17, -0.09], [-0.06, 0.04, 2.09]]}, {"site": "P1", "mean": 3.37, "tensor": [[3.3, -0.09, -0.01], [0.08, 3.45, 0.41], [0.39, -0.37, 3.37]]}, {"site": "P2", "mean": 3.33, "tensor": [[3.12, 0.15, -0.56], [0.07, 3.49, 0.17], [0.29, -0.13, 3.37]]}, {"site": "O1", "mean": -1.64, "tensor": [[-2.47, -0.08, 0.28], [-0.08, -1.22, 0.01], [0.16, 0.11, -1.22]]}, {"site": "O2", "mean": -1.68, "tensor": [[-1.16, -0.05, 0.05], [-0.03, -1.9, -0.77], [0.03, -0.63, -1.97]]}, {"site": "O3", "mean": -1.68, "tensor": [[-1.41, 0.27, 0.05], [0.32, -2.31, 0.37], [-0.05, 0.4, -1.32]]}, {"site": "O4", "mean": -1.68, "tensor": [[-1.38, -0.18, -0.11], [-0.26, -2.2, -0.59], [-0.21, -0.52, -1.45]]}, {"site": "O5", "mean": -1.69, "tensor": [[-1.17, -0.1, -0.06], [-0.17, -2.5, 0.38], [-0.07, 0.55, -1.4]]}, {"site": "O6", "mean": -1.69, "tensor": [[-1.66, 0.3, -0.74], [0.22, -1.27, 0.16], [-0.76, 0.32, -2.14]]}, {"site": "O7", "mean": -1.67, "tensor": [[-1.24, 0.04, 0.56], [0.06, -1.21, 0.09], [0.26, 0.13, -2.56]]}, {"site": "O8", "mean": -1.66, "tensor": [[-2.52, -0.07, 0.36], [-0.03, -1.19, 0.03], [0.22, 0.05, -1.27]]}], "infrared_active_frequencies_cm-1": [43, 48, 53, 58, 60, 66, 68, 68, 75, 76, 81, 85, 86, 89, 98, 99, 99, 105, 113, 119, 120, 123, 126, 139, 143, 152, 156, 167, 187, 202, 219, 223, 230, 252, 263, 264, 266, 277, 279, 301, 306, 309, 319, 325, 349, 408, 422, 422, 431, 460, 462, 474, 478, 531, 538, 567, 575, 579, 580, 590, 599, 605, 607, 625, 640, 965, 966, 969, 973, 1000, 1002, 1009, 1012, 1017, 1017, 1038, 1038, 1070, 1106, 1111, 1111], "permittivity_that_each_adds": [0.09, 0.06, 0.17, 0.0, 0.35, 0.14, 0.28, 0.02, 0.03, 0.05, 0.35, 0.01, 0.24, 0.01, 0.31, 0.22, 0.26, 0.0, 0.02, 0.03, 0.06, 0.01, 0.05, 0.0, 0.02, 0.0, 0.08, 0.2, 0.12, 0.0, 0.03, 0.07, 0.18, 0.0, 0.17, 0.11, 0.07, 0.0, 0.11, 0.01, 0.05, 0.06, 0.03, 0.01, 0.01, 0.0, 0.01, 0.01, 0.0, 0.01, 0.02, 0.01, 0.0, 0.01, 0.01, 0.02, 0.02, 0.0, 0.0, 0.01, 0.04, 0.0, 0.01, 0.04, 0.0, 0.0, 0.0, 0.01, 0.0, 0.11, 0.0, 0.03, 0.04, 0.0, 0.1, 0.0, 0.09, 0.0, 0.02, 0.0, 0.0], "other_optical_frequencies_cm-1": [], "highest_polar_longitudinal_frequency_cm-1": 1142}, "ground_state": {"method": "r²SCAN", "program": "dft", "energy_above_hull_meV_per_atom": 0, "magnetic_order": "none"}, "notes_on_the_results": {"notes": ["Of the 4.71 that the ions add to the mean permittivity, 0.35 comes from the vibration at 81 cm⁻¹ (kinetic energy 70% Rb and 20% O). The lowest vibration that adds 0.1 or more is at 53 cm⁻¹ (58% Rb, 24% O and 14% Zn), and adds 0.17. The polar vibrations' mean frequency, weighted by what each adds and taken over inverse squares, is 96 cm⁻¹. That leaves out those under 48 cm⁻¹, which together add only 0.09.", "The lowest optical vibration's kinetic energy is 52% Rb and 39% O, and the highest one's 61% O and 39% P."]}, "run_times": {"this_property": ["r²SCAN DFPT Γ-point phonons, permittivity and Born charges with their ground state (28 atoms, 24 k-points, further k-points of its own for the field's response): 74 s on 16 vCPUs (AMD EPYC)."]}}